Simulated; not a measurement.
{"formula": "CuInS2", "space_group": "I-42d", "property": "the elastic constants, and the bulk, shear and Young's moduli, in a hybrid", "method": {"name": "small strains in a hybrid, starting from the crystal as relaxed in B3LYP", "program": "dft", "run_in": "B3LYP", "as_run": ["The DFT code strained the relaxed crystal in B3LYP. Its stresses are corrected for a coarse k-mesh by runs of r²SCAN."], "in_general": "The crystal is strained slightly along each independent direction, in the hybrid that relaxed it and its own magnetic order. Each cell's atoms are relaxed on a coarse k-mesh, and r²SCAN's change of stress on a fine one corrects for that, except in a magnetic or correlated insulator, or where a strain nearly closes r²SCAN's gap. The moduli are Hill's means at 0 K. The DFT code relaxes the crystal and each strained cell's atoms, and gives the stresses. Our own scripts combine them and fit the constants."}, "notes": ["The DFT code strained the relaxed crystal in B3LYP. Its stresses are corrected for a coarse k-mesh by runs of r²SCAN."], "structure": {"cell": {"a": 5.647, "c": 11.36}, "sites": [["Cu", "4a", 0, 0, 0], ["In", "4b", 0, 0, 0.5], ["S", "8d", 0.2319, 0.25, 0.125]], "relaxed_in": "B3LYP", "starting_structure": "a measured one from the Crystallography Open Database"}, "values": {"bulk_modulus_in_GPa": 59, "shear_modulus_in_GPa": 27, "Young's_modulus_in_GPa": 71}, "notes_on_the_results": {"notes": ["Elastic constants in GPa (atoms relaxed under strains of about 1%, x along a and y in the plane of a and b): C₁₁ = 79.5, C₁₂ = 46.8, C₁₃ = 48.3, C₃₃ = 83.0, C₄₄ = 39.3, C₆₆ = 37.7.", "A polycrystal, by Hill's mean: bulk modulus 58.7 GPa, shear modulus 27.5 GPa, Young's modulus 71.3 GPa, Poisson's ratio 0.30.", "Held at the hybrid's lattice and not its own, and with its atoms relaxed, r²SCAN gives a bulk modulus of 52.7 GPa and a shear modulus of 27.5 GPa."]}, "run_times": {"this_calculation": ["r²SCAN relaxation in a fixed cell for the elastic constants, 5 runs (8 atoms, 12×12×12 k-mesh): from 60 s (3 steps) to 3.1 min (5 steps) on 16 vCPUs, summing to 9.9 min.", "B3LYP relaxation in a fixed cell for the elastic constants, 4 runs (8 atoms, 75 k-points): from 89 s (2 steps) to 4.8 min (4 steps) on 16 vCPUs, summing to 15 min.", "r²SCAN single point for the elastic constants, 4 runs (8 atoms, 75 k-points): 9 to 11 s each on 4 vCPUs (Intel Xeon), summing to 39 s.", "r²SCAN single point for the elastic constants, 4 runs (8 atoms, 12×12×12 k-mesh): 17 to 28 s each on 16 vCPUs (AMD EPYC), summing to 91 s.", "Together these used 7.0 vCPU-hours."]}}